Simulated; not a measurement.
{"formula": "Co(PF6)2", "space_group": "P-1", "property": "infrared spectrum", "method": {"name": "r²SCAN+U+rVV10 (U = 2.3 eV on Co), from the harmonic vibrations at Γ and the Born charges, with those charges from Berry phases, and with the electronic permittivity in HSE06", "program": "dft", "known_error": "In our tests of r²SCAN on 200 measured infrared and Raman lines of 41 crystals, half of the frequencies were within 1.6% and nine in ten within 7%, soft ones worst, but no intensity was compared with a measurement; none of those tests was on a magnet."}, "notes": ["In our tests HSE06's electronic permittivity was 5% below the measured one in MnO, and 7 to 25% below PBEsol+U's in four oxides.", "By symmetry, the optical modes are 21Ag, seen in Raman spectra alone; and 21Au, seen in infrared spectra alone.", "Only a few kinds of bond are examined in naming a mode's motion, so it may also stretch others.", "The lines are at their harmonic, transverse frequencies. Stability away from Γ wasn't calculated. Intensities are areas, averaged over directions and for a mole of the formula as it's written. A relative one has the largest as 100, and is null where symmetry forbids the line. Only the main shares of the kinetic energy are given.", "The remaining notes are on the crystal's structure and ground state.", "In our tests on five chlorides and bromides, the gap in r²SCAN with a U was up to 1.5 eV too narrow. We have tested no fluoride, whose gap may be several eV too narrow.", "r²SCAN+U+rVV10 can choose the wrong magnetic order, or give one to a crystal that really has none."], "caution": "Some of these results are doubtful; see the notes after them.", "structure": {"cell": {"a": 4.726, "b": 5.056, "c": 8.152, "alpha": 74.55, "beta": 90.04, "gamma": 62.06}, "sites": [["Co", "1a", 0, 0, 0], ["P", "2i", 0.2572, 0.5054, 0.7397], ["F", "2i", 0.0053, 0.2832, 0.421], ["F", "2i", 0.0101, 0.7138, 0.8609], ["F", "2i", 0.083, 0.2781, 0.7941], ["F", "2i", 0.4234, 0.7155, 0.7155], ["F", "2i", 0.491, 0.7263, 0.0701], ["F", "2i", 0.501, 0.7253, 0.3517]], "relaxed_in": "r²SCAN+U+rVV10 (U = 2.3 eV on Co)", "starting_structure": "a guess, made by putting other elements into a known structure and scaling its cell"}, "values": {"infrared_active_lines": 21, "strongest_line_cm-1": 865, "its_intensity_km_per_mol": 965, "total_intensity_km_per_mol": 5219, "highest_polar_longitudinal_frequency_cm-1": 982, "lines": [{"frequency_cm-1": 87, "symmetry": "Ag", "relative_intensity": null, "raman_active": true, "kinetic_energy": "F 83%, P 17%", "motion": "shifts PF₆ groups"}, {"frequency_cm-1": 93, "symmetry": "Au", "relative_intensity": 0, "raman_active": false, "kinetic_energy": "F 84%, Co 15%", "motion": "turns PF₆ groups"}, {"frequency_cm-1": 104, "symmetry": "Au", "relative_intensity": 0, "raman_active": false, "kinetic_energy": "F 94%", "motion": "turns PF₆ groups"}, {"frequency_cm-1": 106, "symmetry": "Ag", "relative_intensity": null, "raman_active": true, "kinetic_energy": "F 85%", "motion": "shifts PF₆ groups"}, {"frequency_cm-1": 117, "symmetry": "Au", "relative_intensity": 0, "raman_active": false, "kinetic_energy": "F 89%", "motion": "turns PF₆ groups"}, {"frequency_cm-1": 121, "symmetry": "Ag", "relative_intensity": null, "raman_active": true, "kinetic_energy": "F 86%", "motion": "shifts PF₆ groups"}, {"frequency_cm-1": 141, "symmetry": "Ag", "relative_intensity": null, "raman_active": true, "kinetic_energy": "F 95%", "motion": "turns PF₆ groups"}, {"frequency_cm-1": 149, "symmetry": "Ag", "relative_intensity": null, "raman_active": true, "kinetic_energy": "F 96%", "motion": "turns PF₆ groups"}, {"frequency_cm-1": 194, "symmetry": "Ag", "relative_intensity": null, "raman_active": true, "kinetic_energy": "F 92%", "motion": "turns PF₆ groups"}, {"frequency_cm-1": 204, "symmetry": "Au", "relative_intensity": 17, "raman_active": false, "kinetic_energy": "Co 64%, F 35%"}, {"frequency_cm-1": 231, "symmetry": "Au", "relative_intensity": 12, "raman_active": false, "kinetic_energy": "Co 67%, F 30%"}, {"frequency_cm-1": 251, "symmetry": "Au", "relative_intensity": 7, "raman_active": false, "kinetic_energy": "Co 52%, F 45%"}, {"frequency_cm-1": 308, "symmetry": "Ag", "relative_intensity": null, "raman_active": true, "kinetic_energy": "F 100%", "motion": "bends PF₆ groups"}, {"frequency_cm-1": 308, "symmetry": "Au", "relative_intensity": 1, "raman_active": false, "kinetic_energy": "F 93%", "motion": "bends PF₆ groups"}, {"frequency_cm-1": 317, "symmetry": "Au", "relative_intensity": 2, "raman_active": false, "kinetic_energy": "F 88%", "motion": "bends PF₆ groups"}, {"frequency_cm-1": 324, "symmetry": "Ag", "relative_intensity": null, "raman_active": true, "kinetic_energy": "F 99%", "motion": "bends PF₆ groups"}, {"frequency_cm-1": 327, "symmetry": "Ag", "relative_intensity": null, "raman_active": true, "kinetic_energy": "F 100%", "motion": "bends PF₆ groups"}, {"frequency_cm-1": 347, "symmetry": "Au", "relative_intensity": 4, "raman_active": false, "kinetic_energy": "F 93%", "motion": "bends PF₆ groups"}, {"frequency_cm-1": 434, "symmetry": "Ag", "relative_intensity": null, "raman_active": true, "kinetic_energy": "F 84%, P 16%", "motion": "stretches P–F antisymmetrically"}, {"frequency_cm-1": 445, "symmetry": "Au", "relative_intensity": 35, "raman_active": false, "kinetic_energy": "F 88%"}, {"frequency_cm-1": 450, "symmetry": "Ag", "relative_intensity": null, "raman_active": true, "kinetic_energy": "F 83%, P 17%", "motion": "stretches P–F antisymmetrically"}, {"frequency_cm-1": 455, "symmetry": "Au", "relative_intensity": 20, "raman_active": false, "kinetic_energy": "F 91%", "motion": "bends PF₆ groups"}, {"frequency_cm-1": 466, "symmetry": "Ag", "relative_intensity": null, "raman_active": true, "kinetic_energy": "F 100%", "motion": "bends PF₆ groups"}, {"frequency_cm-1": 470, "symmetry": "Au", "relative_intensity": 19, "raman_active": false, "kinetic_energy": "F 91%", "motion": "bends PF₆ groups"}, {"frequency_cm-1": 471, "symmetry": "Ag", "relative_intensity": null, "raman_active": true, "kinetic_energy": "F 99%", "motion": "bends PF₆ groups"}, {"frequency_cm-1": 474, "symmetry": "Au", "relative_intensity": 22, "raman_active": false, "kinetic_energy": "F 88%"}, {"frequency_cm-1": 475, "symmetry": "Ag", "relative_intensity": null, "raman_active": true, "kinetic_energy": "F 99%", "motion": "bends PF₆ groups"}, {"frequency_cm-1": 481, "symmetry": "Au", "relative_intensity": 17, "raman_active": false, "kinetic_energy": "F 95%", "motion": "bends PF₆ groups"}, {"frequency_cm-1": 539, "symmetry": "Ag", "relative_intensity": null, "raman_active": true, "kinetic_energy": "F 86%", "motion": "bends PF₆ groups"}, {"frequency_cm-1": 544, "symmetry": "Au", "relative_intensity": 13, "raman_active": false, "kinetic_energy": "F 78%, P 21%", "motion": "bends PF₆ groups"}, {"frequency_cm-1": 549, "symmetry": "Au", "relative_intensity": 20, "raman_active": false, "kinetic_energy": "F 75%, P 23%", "motion": "bends PF₆ groups"}, {"frequency_cm-1": 549, "symmetry": "Ag", "relative_intensity": null, "raman_active": true, "kinetic_energy": "F 84%, P 16%", "motion": "bends PF₆ groups"}, {"frequency_cm-1": 559, "symmetry": "Au", "relative_intensity": 5, "raman_active": false, "kinetic_energy": "F 89%", "motion": "bends PF₆ groups"}, {"frequency_cm-1": 561, "symmetry": "Ag", "relative_intensity": null, "raman_active": true, "kinetic_energy": "F 83%, P 17%", "motion": "bends PF₆ groups"}, {"frequency_cm-1": 653, "symmetry": "Au", "relative_intensity": 66, "raman_active": false, "kinetic_energy": "F 84%, P 15%", "motion": "stretches P–F"}, {"frequency_cm-1": 708, "symmetry": "Ag", "relative_intensity": null, "raman_active": true, "kinetic_energy": "F 89%", "motion": "stretches P–F"}, {"frequency_cm-1": 849, "symmetry": "Au", "relative_intensity": 80, "raman_active": false, "kinetic_energy": "F 64%, P 36%", "motion": "stretches P–F antisymmetrically"}, {"frequency_cm-1": 854, "symmetry": "Ag", "relative_intensity": null, "raman_active": true, "kinetic_energy": "F 55%, P 45%", "motion": "stretches P–F antisymmetrically"}, {"frequency_cm-1": 865, "symmetry": "Au", "relative_intensity": 100, "raman_active": false, "kinetic_energy": "F 55%, P 45%", "motion": "stretches P–F antisymmetrically"}, {"frequency_cm-1": 878, "symmetry": "Ag", "relative_intensity": null, "raman_active": true, "kinetic_energy": "F 52%, P 48%", "motion": "stretches P–F antisymmetrically"}, {"frequency_cm-1": 889, "symmetry": "Au", "relative_intensity": 99, "raman_active": false, "kinetic_energy": "F 54%, P 45%", "motion": "stretches P–F antisymmetrically"}, {"frequency_cm-1": 942, "symmetry": "Ag", "relative_intensity": null, "raman_active": true, "kinetic_energy": "P 51%, F 49%", "motion": "stretches P–F antisymmetrically"}]}, "ground_state": {"method": "r²SCAN+U+rVV10", "program": "dft", "energy_above_hull_meV_per_atom": 16, "magnetic_order": "antiferromagnetic", "kind_of_order_is_decided_in_this_method": false}, "notes_on_the_results": {"notes": ["The second strongest line, at 889 cm⁻¹, is 99% as strong as the strongest, so a small error could make them change places.", "The Born charges, as means over directions and each element's atoms, are 2.31 for Co, 4.10 for P and −0.88 for F. A line's dipole needn't follow from the mean Born charges, since their principal values run from −1.81 to −0.57 for F.", "The remaining notes are on the crystal's structure and ground state.", "The magnetic order is undecided, since the lowest states are too close to rank with confidence."]}, "run_times": {"this_property": ["r²SCAN+U+rVV10 finite-difference Γ-point phonons with their ground state (30 atoms, 36 k-points, spin-polarised): 18 min on 16 vCPUs (Intel Xeon).", "r²SCAN+U+rVV10 single point with Berry-phase polarisation, 46 runs (30 atoms, 45 k-points, spin-polarised): 20 to 71 s each on 16 vCPUs, summing to 30 min.", "HSE06 single point (30 atoms, 12 k-points, spin-polarised): 6.5 min on 16 vCPUs (Intel Xeon).", "HSE06 DFPT permittivity and Born charges with their ground state (30 atoms, 12 k-points, further k-points of its own for the field's response, spin-polarised): 5.0 min on 32 vCPUs (Intel Xeon).", "Together these used 17 vCPU-hours."]}}